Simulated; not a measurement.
{"formula": "CuZnPu2O8", "space_group": "Cmmm", "property": "magnetic ground state among collinear orders", "method": {"name": "r²SCAN+U (U = 1 eV on Pu)", "program": "dft", "known_error": "Our tests don't give its error for the magnetic order of a compound of Np or Pu, and it can choose the wrong order, or give one to a crystal that really has none."}, "notes": ["The moments are spins alone, and a site's is that within a sphere whose radius is about 0.4 of its atom's shortest bond.", "A label such as O1 counts that element's sites, in the structure's order.", "The values with spin–orbit coupling rest on a further run, with no atom moved and the spins started along c. All the others leave it out. A small change in an actinide's spin doesn't show that the coupling matters little.", "The moments on plutonium are the spins alone, without the orbital moment, which opposes the spin and is usually as large or larger. The real moments on plutonium, and their order, may be quite different, or they may vanish."], "caution": "Some of these results are doubtful; see the notes after them.", "structure": {"cell": {"a": 6.352, "b": 6.518, "c": 7.065}, "sites": [["Cu", "2a", 0, 0, 0], ["Zn", "2d", 0, 0, 0.5], ["Pu", "4l", 0, 0.5, 0.2492], ["O", "4g", 0.2937, 0, 0], ["O", "4h", 0.2976, 0, 0.5], ["O", "8n", 0, 0.2124, 0.2479]], "relaxed_in": "r²SCAN+U (U = 1 eV on Pu)", "starting_structure": "a calculated one from the Alexandria database"}, "values": {"magnetic_order": "antiferromagnetic", "kind_of_order_is_decided_in_this_method": true, "net_moment_μB_per_formula_unit": 0.0, "site_moments_μB": {"Cu": [0.6, -0.6], "Pu": [1.93, -1.93], "O1": [0.12, -0.12], "O2": [0.06, -0.06], "O3": [0.11, -0.11]}, "with_spin_orbit": {"sizes_of_spin_moments_μB": {"Cu": 0.61, "Pu": 1.77}}, "without_it_on_the_same_k_points": {"sizes_of_spin_moments_μB": {"Cu": 0.6, "Pu": 1.93}}, "list_of_orders": [{"order": "the ground state's order (spins opposed in none of the Pu–Pu pairs at 3.52 Å, none at 3.54 Å, all of the Cu–Pu pairs at 3.64 Å, none at 3.71 Å and all of the Cu–Cu pairs at 4.52 Å)", "energy_meV_per_magnetic_atom": -14.5}, {"order": "spins opposed in none of the Pu–Pu pairs at 3.52 Å, none at 3.54 Å, half of the Cu–Pu pairs at 3.64 Å, half at 3.71 Å and none of the Cu–Cu pairs at 4.52 Å", "energy_meV_per_magnetic_atom": -6.3}, {"order": "spins opposed in none of the Pu–Pu pairs at 3.52 Å, none at 3.54 Å, half of the Cu–Pu pairs at 3.64 Å, half at 3.71 Å and all of the Cu–Cu pairs at 4.52 Å", "energy_meV_per_magnetic_atom": -3.9}, {"order": "Cu opposed to Pu (spins opposed in none of the Pu–Pu pairs at 3.52 Å, none at 3.54 Å, all of the Cu–Pu pairs at 3.64 Å, all at 3.71 Å and none of the Cu–Cu pairs at 4.52 Å)", "energy_meV_per_magnetic_atom": -2.9}, {"order": "parallel spins", "energy_meV_per_magnetic_atom": 0}, {"order": "spins opposed in all of the Pu–Pu pairs at 3.52 Å, none at 3.54 Å, half of the Cu–Pu pairs at 3.64 Å, half at 3.71 Å and none of the Cu–Cu pairs at 4.52 Å", "energy_meV_per_magnetic_atom": 8.6}]}, "ground_state": {"method": "r²SCAN+U", "program": "dft", "energy_above_hull_meV_per_atom": 143}, "notes_on_the_results": {"notes": ["By their coarse meshes of k-points, the list's energies can be several meV off.", "Spins are parallel out to 3.54 Å, and opposed in all of the Cu–Pu pairs at 3.63 Å and in none at 3.70 Å. The spins form alternating (100) layers, 3.2 Å apart.", "This is the lowest state found from 18 collinear starts. The list's distances and energies, per Cu or Pu atom, are from rougher runs with fewer k-points, on the structure relaxed from parallel spins. With the two compared states relaxed and with the full k-points, this state lies 15.4 meV per Cu or Pu atom below parallel spins. The list leaves out further states, from +0.2 up.", "An order of the f orbitals strains the crystal by up to 0.9% and shifts atoms by up to 0.09 Å, which is averaged out in the structure that is given.", "The electrons with a U may settle in several states, and this is the lowest that a search found in this cell. The orbitals with a U have less symmetry than the starting structure, and the atoms were free to follow. A run that starts from free atoms' orbitals, with high parallel spins, ends instead in a metal. That lies 14 meV per atom above the lowest state that a search of the orbitals finds, with both on a starting guess that a learned potential had relaxed and DFT hadn't.", "The crystal has moments on Cu, which has no U, and in our tests on such compounds the gap in r²SCAN+U was typically a third of HSE06's."]}}